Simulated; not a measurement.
{"formula": "Rb2PbCr2O8", "space_group": "R-3m", "property": "lattice thermal conductivity", "of": {"temperature_K": 300}, "method": {"name": "harmonic phonons by finite displacements in r²SCAN", "program": "Our DFT code for the forces and phonopy 4.13 for the interpolation, with our own scripts for the force constants and sums", "known_error": "In our tests of r²SCAN, 11 of 136 crystals with a measured structure had an imaginary mode, and in 7 crystals whose lowest mode was at 20i to 73i cm⁻¹, VASP's lay within 9 cm⁻¹ of it."}, "notes": ["Wavevectors q are in the reciprocal axes of the conventional cell.", "The vibrations are calculated without spin–orbit coupling, which can shift them with such heavy atoms.", "The remaining notes are on the crystal's structure and ground state.", "In a chromate or an alkali metal's vanadate, the gap in r²SCAN can be too wide, as four were by 15 to 23% in our tests.", "With spin–orbit coupling a gap in r²SCAN is usually too narrow, so it needn't be nearer the real one than the gap without."], "caution": "Some of these results are doubtful; see the notes after them.", "values": {"conductivity_W_per_m_K": null}, "structure": {"cell": {"a": 5.766, "c": 21.778}, "sites": [["Rb", "6c", 0, 0, 0.1979], ["Pb", "3a", 0, 0, 0], ["Cr", "6c", 0, 0, 0.3969], ["O", "6c", 0, 0, 0.3228], ["O", "18h", 0.1566, 0.8434, 0.5786]], "relaxed_in": "r²SCAN", "starting_structure": "a calculated one from the Materials Cloud three-dimensional crystals database, as copied in the data set Massive Atomic Diversity"}, "ground_state": {"method": "r²SCAN", "program": "our DFT code", "energy_above_hull_meV_per_atom": 0, "magnetic_order": "none"}, "notes_on_the_results": {"notes": ["No conductivity was calculated, since the Boltzmann equation needs every phonon to be real.", "There are imaginary modes at 4 of the 4 wavevectors that were calculated. The lowest calculated mode is 56i cm⁻¹ at q = (1/2, 0, 1/2). It has 63% of its kinetic energy on Pb and 36% on O. O moves furthest. So the crystal would distort at 0 K, unless zero-point motion prevents it. Heat can make such a structure stable, which harmonic phonons can't show."]}, "run_times": {"this_property": ["Our DFT code, r²SCAN single point (13 atoms, 128 k-points): 12 s on 4 vCPUs (AMD EPYC).", "Our DFT code, r²SCAN single point, 44 runs: from 9 s (13 atoms, 128 k-points) to 25 s (26 atoms, 64 k-points) on 16 vCPUs (AMD EPYC), summing to 12 min.", "Our DFT code, r²SCAN DFPT permittivity and Born charges with their ground state (13 atoms, 108 k-points, further k-points of its own for the field's response): 11 s on 16 vCPUs (AMD EPYC).", "phonopy, phonon spectrum and thermal properties from given force constants (13 atoms): 4 s on 4 vCPUs (AMD EPYC).", "phonopy, phonon density of states from given force constants (13 atoms): 3 s on 4 vCPUs (AMD EPYC).", "Together these used 3.4 vCPU-hours."]}}